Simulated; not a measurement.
{"property": "XPS core-level shifts at a defect", "host": "4H-SiC", "formula": "SiC", "space_group": "P6_3mc", "defect": "N on a site of C next to Ti on a site of Si", "symbol": "N_C–Ti_Si(+1)", "charge": 1, "series": ["Core-level shifts of N in 4H-SiC", "Core-level shifts of Ti in 4H-SiC", "Core-level shifts of the host's atoms around a guest on a site of C next to Ti on a site of Si in 4H-SiC"], "method": "Every value is calculated by DFT, and not measured, in the plane-wave PAW program VASP 6.6.1. The cell has 160 sites, on a lattice from r²SCAN in our DFT code, with one mean-value k-point, a cutoff of 410 eV and the PAW files C, N, Si_GW and Ti_sv. The start is the lowest state of this charge in an earlier search of many sites, shapes and spins, in r²SCAN and HSE06. Its relaxation is in the meta-GGA r²SCAN, as a closed shell. That state's bonds, charges and core levels are used to choose at most three atoms, within 5.5 Å of the defect. On that structure, r²SCAN, the screened hybrid HSE06 and the GGA PBEsol give each one's binding energy as the difference of two total energies (ΔSCF), without and with a whole core hole. Its electron leaves the cell, the valence electrons relax, and the atoms and the other core electrons are held. The hole has no spin, and there is no spin–orbit coupling. Such an energy holds a constant of the PAW file, so only its shift is given, from a reference in the same supercell. Our own code aligns each cell with the perfect one by its far atoms' core levels, and takes out the potential of a charged defect's images, as Kumagai and Oba's point charges (Phys. Rev. B 89, 195205) in the crystal's calculated static permittivity. Bader charges are from critic2, with the smooth valence density summed in the whole density's basins, so they can differ from all-electron ones. The warm-ups start from neutral atoms' density, which in a charged cell draws a harmless warning from VASP's mixer (BRMIX).", "definitions": "A positive shift is to a higher binding energy. It's that between two peaks of one sample, with one Fermi level, in the limit of few defects. A defect that moves the Fermi level also moves all the peaks together, which isn't counted. A charged defect's own potential is counted, with no screening by free carriers or by a nearby defect of the other sign. The initial-state part is from the Kohn–Sham core level in the ground state, and the screening part is the rest, which is negative where the electrons screen the hole better than at the reference. The final state is the one that an SCF with a closed shell reached, and there are no satellites, widths or intensities. Few atoms lie beside a dilute defect, so a shift doesn't show that its peak could be seen. A small v is a vacancy.", "lab_check": "This method missed its lab check, whose mark was a mean miss of 25%. On 36 shifts of a host's atom with one or two known bonds changed, r²SCAN's mean miss was 0.63 eV, or 56% of the measured shifts' mean size (59% in HSE06 and 52% in PBEsol). Of the 34 that were measured at 0.3 eV or more, it gave 33 the right sign and 1 almost no shift, but it gave the smaller shift of Si–H in silicon the wrong sign. All are lines of O, C, Si, Ge or As, so no metal's line was checked, and none was measured at a lone defect in a bulk crystal. They are of the same bond at a surface, at an interface or in a film, where its strain, screening and charge differ. Our shift was too large in 13 of the 14 where our defect was charged (mostly O–H), and too small in 15 of the 22 where it was neutral. On 6 shifts between two forms of a guest, mostly in heavily doped or implanted samples, r²SCAN's mean miss was 2.55 eV (89%), with every sign right. Most of that miss is from two shifts in SiO₂ between forms of opposite charge, which it made about 2.5 times too large.", "known_error": "In our tests in r²SCAN, a cell about twice as large moved 35 shifts at 16 charged defects by a mean 0.02 eV (1.5% of their mean size) and at most 0.08, and 12 shifts at 6 neutral ones by a mean 0.04 eV (6%) and at most 0.15, at a deep defect in silicon. A cutoff of 600 eV with harder PAW files for the light elements moved 20 shifts by a mean 0.01 eV (0.7%). Like atoms' core levels in the perfect cells differ by up to 0.04 eV, and mostly by under 0.01, so a shift of under 0.1 eV means little. Searching 61 defects again, with three times the random moves, found a lower state at 7 of their 183 stable charges (4%).", "lines": [{"line": "N 1s", "atom": "N1", "which": "the defect's own N", "neighbours_in_r²SCAN": "3 Si at 1.86 to 1.87 Å and 1 Ti at 2.03 Å", "Bader_charge_in_r²SCAN_e": -2.19, "against": "the line of N_C(+1) in the same crystal", "shift_eV": {"r²SCAN": -0.5, "HSE06": -0.48, "PBEsol": -0.48}, "agreement_between_methods": "The three methods agree on the sign. They span 0.02 eV, or 4% of their mean size.", "parts_in_r²SCAN_eV": {"initial_state": -0.53, "screening": 0.03}, "alignment_and_images_included_in_r²SCAN_eV": 0.02, "reference_sites_in_r²SCAN": [{"neighbours": "4 Si at 1.91 to 1.92 Å", "Bader_charge_e": -2.29}]}, {"line": "Ti 2p", "atom": "Ti2", "which": "the defect's own Ti", "neighbours_in_r²SCAN": "3 C at 1.98 to 2.01 Å and 1 N at 2.03 Å", "Bader_charge_in_r²SCAN_e": 1.8, "against": "the line of Ti_Si(0) in the same crystal", "shift_eV": {"r²SCAN": 0.88, "HSE06": 0.95, "PBEsol": 0.81}, "agreement_between_methods": "The three methods agree on the sign. They span 0.14 eV, or 16% of their mean size.", "parts_in_r²SCAN_eV": {"initial_state": 0.93, "screening": -0.05}, "alignment_and_images_included_in_r²SCAN_eV": 0.33, "reference_sites_in_r²SCAN": [{"neighbours": "4 C at 2.00 to 2.02 Å", "Bader_charge_e": 1.77}]}, {"line": "C 1s", "atom": "C6", "which": "the C whose bonds the defect changes most, or one of several such, which is on or near a site of its own, 2.0 Å from the nearest part of the defect", "neighbours_in_r²SCAN": "3 Si at 1.87 to 1.88 Å and 1 Ti at 1.98 Å", "Bader_charge_in_r²SCAN_e": -2.47, "against": "the line of C on the same kind of site in the perfect crystal", "shift_eV": {"r²SCAN": 0.02, "HSE06": 0.04, "PBEsol": 0.03}, "shift_from_the_mean_line_of_all_its_sites_eV": {"r²SCAN": 0.0, "HSE06": 0.01, "PBEsol": 0.01}, "agreement_between_methods": "The three methods agree that it's within 0.1 eV of zero. They span 0.02 eV.", "parts_in_r²SCAN_eV": {"initial_state": 0.2, "screening": -0.18}, "alignment_and_images_included_in_r²SCAN_eV": 0.35, "reference_sites_in_r²SCAN": [{"is_this_atom's": true, "share": 0.5, "neighbours": "4 Si at 1.88 to 1.90 Å", "Bader_charge_e": -2.73, "shift_from_the_mean_eV": -0.03}, {"share": 0.5, "neighbours": "4 Si at 1.89 Å", "Bader_charge_e": -2.73, "shift_from_the_mean_eV": 0.03}]}], "structure_in_r²SCAN": {"shape": "One N lies on a 4-fold site of C, with 3 Si at 1.86 to 1.87 Å and 1 Ti at 2.03 Å. One Ti lies on a 4-fold site of Si, with 3 C at 1.98 to 2.01 Å and 1 N at 2.03 Å. Those two atoms are 2.03 Å apart. The site of C that holds N is of kind 1 of 2, which has 4 Si at 1.88 to 1.90 Å in the perfect crystal. The site of Si that holds Ti is of kind 1 of 2, which has 4 C at 1.88 to 1.89 Å in the perfect crystal.", "largest_force_eV_per_Å": 0.03, "triplet_above_the_closed_shell_at_this_structure_and_k_point_eV": 2.58, "nearest_and_most_shifted_atoms": {"columns": "atom, x, y and z (Å from the defect's middle), Bader charge (e), and initial-state shift (eV; C 1s, N 1s, Si 2p and Ti 2p) from its own site in the perfect crystal, or for one of the defect's own atoms from its reference", "rows": ["N1 0.837 0.484 -0.305 -2.19 -0.53", "Ti2 -0.837 -0.484 0.305 +1.80 +0.93", "Si3 0.707 2.213 0.379 +2.78 +0.98", "Si4 2.270 -0.492 0.379 +2.78 +0.99", "Si5 0.717 0.415 -2.169 +2.78 +0.99", "C6 -2.501 0.433 -0.264 -2.47 +0.20", "C7 -0.875 -2.385 -0.266 -2.47 +0.19", "C8 -0.873 -0.501 2.320 -2.48 +0.22", "C9 2.229 3.066 -0.243 -2.73 +0.41", "C10 3.769 0.399 -0.244 -2.73 +0.41", "C11 2.222 -0.497 -2.757 -2.73 +0.46", "C12 0.680 2.174 -2.758 -2.74 +0.46", "C13 -0.849 -0.489 -2.701 -2.72 +0.74", "Si14 -0.867 -2.308 -2.141 +2.73 +0.41", "Si15 -2.432 0.403 -2.140 +2.73 +0.41", "C16 2.199 -0.489 2.251 -2.73 +0.53", "C17 0.674 2.152 2.251 -2.73 +0.52", "C18 -0.857 3.029 -0.244 -2.72 +0.56", "C19 2.196 -2.256 -0.243 -2.72 +0.57"]}, "references": {"N_C(+1)": "One N lies on a 4-fold site of C, with 4 Si at 1.91 to 1.92 Å. The site of C that holds N is of kind 1 of 2, which has 4 Si at 1.88 to 1.90 Å in the perfect crystal.", "Ti_Si(0)": "One Ti lies on a 4-fold site of Si, with 4 C at 2.00 to 2.02 Å. The site of Si that holds Ti is of kind 1 of 2, which has 4 C at 1.88 to 1.89 Å in the perfect crystal."}, "primitive_cell_Å": ["3.0779 0.0000 0.0000", "-1.5390 2.6655 0.0000", "0.0000 0.0000 10.0772"], "supercell_matrix": [[0, 4, 0], [2, -1, -1], [-5, -2, 0]], "nearest_image_Å": 12.3}, "run_times": ["r²SCAN relaxation in VASP, with core levels and a triplet's single point, 3 runs (160 atoms): 338 to 430 s each on 16 vCPUs (AMD EPYC).", "r²SCAN relaxation of the perfect cell in VASP, with core levels and Bader charges (160 atoms): 369 s on 16 vCPUs (AMD EPYC).", "r²SCAN single point in VASP, and its Bader charges in critic2, 4 runs (160 atoms): 212 to 319 s each on 16 vCPUs (AMD EPYC, Intel Xeon).", "r²SCAN single points without a core hole and with each, in VASP, from a semilocal warm-up, 4 runs (160 atoms): 234 to 2,367 s each on 16 vCPUs (AMD EPYC, Intel Xeon).", "HSE06 single point without a core hole, in VASP, from a semilocal warm-up, 4 runs (160 atoms): 464 to 729 s each on 16 vCPUs (AMD EPYC).", "HSE06 single point with a core hole, in VASP, from a semilocal warm-up, 7 runs (160 atoms): 619 to 4,263 s each on 16 vCPUs (AMD EPYC, Intel Xeon).", "PBEsol single points without a core hole and with each, in VASP, from a semilocal warm-up, 4 runs (160 atoms): 180 to 724 s each on 16 vCPUs (AMD EPYC, Intel Xeon).", "PBEsol single point without a core hole, in VASP, from a semilocal warm-up (160 atoms): 72 s on 16 vCPUs (AMD EPYC)."]}